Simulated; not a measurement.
{"formula": "Sc3ZnC", "space_group": "Pm-3m", "property": "optical response and colour of a metal", "method": {"name": "r²SCAN", "program": "dft", "known_error": "In our tests on 21 metals, its reflectance near 633 nm missed the measured one by 4 percentage points in the median, but by 19 to 28 in copper, TiN and AuAl₂, and in an earlier test by 38 in VN."}, "notes": ["The spectrum is that of independent particles, without local fields or spin–orbit coupling. The free electrons' damping isn't calculated, but taken as 0.1 eV. The transitions between bands are smeared by 0.1 eV, and their lifetimes, which would smooth peaks and dips, are left out.", "A reflectance is a flat surface's at normal incidence, and the colour is that of its mirror reflection in daylight. They and ε are means over polarisations. The film is free-standing and has that mean ε, and the sunlight is AM1.5G. The sphere is far smaller than the wavelength, and a value for a range is a mean over photon energy.", "These are the figures of the magnetic order that is given, and can change much with that order. The plasma energy and colour can be far off if the moments are false.", "The lowest plasmon is taken as the first energy at which ε₁ rises through zero with an ε₂ under 2, or under 5 if that zero is sharp. The strongest peak of energy loss can lie far higher. Over 8 eV ε₁ often grazes zero, so the plasmon can be many eV wide, and another zero could have counted. Its energy hasn't been tested against measurement."], "caution": "The crystal's structure or ground state is in some doubt; see the notes after the results.", "structure": {"cell": {"a": 4.493}, "sites": [["Sc", "3c", 0, 0.5, 0.5], ["Zn", "1a", 0, 0, 0], ["C", "1b", 0.5, 0.5, 0.5]], "relaxed_in": "r²SCAN", "starting_structure": "a calculated one from the Open Quantum Materials Database"}, "values": {"unscreened_plasma_energy_of_free_electrons_eV": 2.38, "lowest_plasmon_eV": 13.77, "interband_onset_eV": null, "reflectance_percent": {"450 nm": 56, "550 nm": 51, "633 nm": 40, "650 nm": 39}, "permittivity_at_633_nm": {"ε1": 14, "ε2": 11}, "interband_ε2": {"0.5 eV": 16, "0.75 eV": 13, "1 eV": 12, "1.25 eV": 12, "1.5 eV": 13, "2 eV": 11, "3 eV": 11, "5 eV": 13}, "colour_CIELAB": {"L*": 76, "a*": -8, "b*": -5, "C*": 9}, "sunlight_absorbed_by_an_opaque_piece_percent": 55, "daylight_through_a_10_nm_film_percent": 21, "absorption_of_a_small_sphere_in_water_um2_per_um3": {"400 to 700 nm": 13, "700 to 1350 nm": 5.4}, "mean_interband_ε2_from_800_to_2500_nm": 13}, "ground_state": {"method": "r²SCAN", "program": "dft", "energy_above_hull_meV_per_atom": 9, "magnetic_order": "ferromagnetic"}, "notes_on_the_results": {"notes": ["The mean ε₁ first rises through zero at 0.57 eV, but with an ε₂ of 18 that is too damped to count as a plasmon. The lowest zero that is sharp, or has little loss, is the plasmon at 13.77 eV.", "Up to 8 eV, the mean ε₂ of the transitions between bands has local peaks of 27 at 2.4 eV and 15 at 5.1 eV. It is already over 1 at 0.3 eV, the lowest energy that is looked at, so no onset is given. A clear window, in which it stays under 1 just above the plasmon, is looked for only where the plasmon lies under 5 eV.", "Between 0.5 and 5 eV, a small sphere of it in water absorbs with its most prominent peak at 3.76 eV, where its cross-section for each volume is 56 μm² per μm³ and ε is −1.5 + 6.6i. The sphere's plasmon needs ε₁ near −3.5 and a small ε₂.", "The remaining notes are on the crystal's structure and ground state.", "The crystal lies 9 meV per atom above another structure of this formula, one from OQMD in space group Imma.", "DFT often gives a metal weak moments that the real one lacks, so this one's may not be real."]}, "run_times": {"this_property": ["r²SCAN single point with independent-particle optics (5 atoms, 11×11×11 k-mesh, 43 empty bands, spin-polarised): 5.8 min on 4 vCPUs (AMD EPYC)."]}}